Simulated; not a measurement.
{"formula": "KBi2Cl8", "space_group": "Cmmm", "property": "electric field gradients and quadrupole couplings", "method": {"name": "r²SCAN+rVV10", "program": "dft", "known_error": "In our tests on 74 crystals, 83 quadrupole couplings of various elements lay typically 10% from the measured ones, and within 25% four times in five, though small ones can be far off."}, "notes": ["The gradients are for atoms at rest. Vzz is the tensor's principal value of largest size. A coupling is the size of eQVzz/h, for the isotope's tabulated quadrupole moment Q (Stone, IAEA, INDC(NDS)-0833, 2021, and for Bi arXiv:2503.19488). A site's number counts its element's sites in the structure's order. The gradients are calculated with harder PAW data than usual, which can change the gradients at elements other than Bi by about a tenth.", "Spin–orbit coupling is left out, which can move the gradients at and beside Bi. In our tests it moved some heavy elements' by next to nothing, and Bi's in Bi₂Se₃ by over half."], "caution": "Some of these results are doubtful; see the notes after them.", "structure": {"cell": {"a": 8.571, "b": 13.368, "c": 5.288}, "sites": [["K", "2a", 0, 0, 0], ["Bi", "4j", 0, 0.2962, 0.5], ["Cl", "4i", 0, 0.2484, 0], ["Cl", "4l", 0, 0.5, 0.2445], ["Cl", "8q", 0.1888, 0.1313, 0.5]], "relaxed_in": "r²SCAN+rVV10", "starting_structure": "a calculated one from the Alexandria database"}, "values": {"sites": {"K": {"Vzz_1e21_V_per_m2": 0.93, "asymmetry": 0.92, "isotope": "39K", "quadrupole_coupling_size_MHz": 1.36, "highest_NQR_line_MHz": 0.77}, "Bi": {"Vzz_1e21_V_per_m2": 6.28, "asymmetry": 0.1, "Vzz_axis": "along c", "isotope": "209Bi", "quadrupole_coupling_size_MHz": 64.1, "highest_NQR_line_MHz": 10.7}, "Cl1": {"Vzz_1e21_V_per_m2": 15.1, "asymmetry": 0.22, "isotope": "35Cl", "quadrupole_coupling_size_MHz": 29.8, "highest_NQR_line_MHz": 15.0}, "Cl2": {"Vzz_1e21_V_per_m2": 25.6, "asymmetry": 0.55, "isotope": "35Cl", "quadrupole_coupling_size_MHz": 50.5, "highest_NQR_line_MHz": 26.5}, "Cl3": {"Vzz_1e21_V_per_m2": -7.91, "asymmetry": 0.95, "isotope": "35Cl", "quadrupole_coupling_size_MHz": 15.6, "highest_NQR_line_MHz": 8.92}}}, "ground_state": {"method": "r²SCAN+rVV10", "program": "dft", "energy_above_hull_meV_per_atom": 51, "magnetic_order": "none"}, "notes_on_the_results": {"notes": ["By Löwdin's projections, Bi's p orbital along the axis of Vzz holds 0.58 electrons, and the two across it 0.61 each on average. These counts move charge from anions to cations, so they compare only between sites with like neighbours, and to about 0.03 electron. In our tests an imbalance of under 0.2 electron followed the gradient poorly.", "At K, Cl1, Cl2 and Cl3, a coarser mesh of k-points may change the gradient by up to a quarter, or by 0.04 × 10²¹ V/m² where it is small.", "Where the asymmetry is near 1, Vzz's sign and axis say little.", "The remaining notes are on the crystal's structure and ground state.", "The ground state's Fermi level lies about 1.3 eV below a gap of about 0.6 eV, with 1 hole between them for every 11 atoms.", "By the formula's charges, its Bi has a partly filled s shell, so in the real crystal those ions may split into two valences and open a gap. In our tests BaBiO₃, SrBiO₃ and BiO₂ were metals with one Bi site, but had gaps in lower forms with two."]}, "run_times": {"this_property": ["r²SCAN+rVV10 single point with electric field gradients, 2 runs (11 atoms, 800 eV cutoff): 11 s (300 k-points) and 18 s (648 k-points) on 16 vCPUs (AMD EPYC).", "r²SCAN+rVV10 single point (11 atoms, 300 k-points): 13 s on 16 vCPUs (Intel Xeon).", "Together these used 11 vCPU-minutes."]}}